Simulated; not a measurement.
{"formula": "KLuBeSe3", "space_group": "Cmcm", "property": "refractive index and optical absorption", "method": {"name": "r²SCAN+rVV10 by independent particles, moved to HSE06's gap, without excitons, local fields, phonons or spin–orbit coupling", "program": "dft", "known_error": "In our tests on 54 crystals with direct gaps over 1.2 eV, it missed the refractive index measured below the gap by 3% on average, while Abbe numbers were about a quarter too high, and absorption near the edge was often only half the measured."}, "notes": ["The onsets share the error of HSE06's gap. In our tests on 150 semiconductors to which it gave 1 to 4 eV, HSE06 missed the measured gap by 0.3 eV on average, and was up to about 1 eV too narrow in ionic ones.", "Coordinates of k are in the reciprocal axes of the conventional cell.", "The remaining notes are on the crystal's structure and ground state.", "The gap in r²SCAN+rVV10 is typically 20 to 30% too narrow, by our tests."], "caution": "Some of these results are doubtful; see the notes after them.", "structure": {"cell": {"a": 3.933, "b": 14.36, "c": 10.554}, "sites": [["K", "4c", 0, 0.2582, 0.25], ["Lu", "4a", 0, 0, 0], ["Be", "4c", 0, 0.5403, 0.25], ["Se", "4c", 0, 0.9423, 0.25], ["Se", "8f", 0, 0.375, 0.5736]], "relaxed_in": "r²SCAN+rVV10", "starting_structure": "a calculated one from the Open Quantum Materials Database"}, "values": {"refractive_index_at_long_wavelengths": 2.28, "electronic_permittivity": 5.19, "refractive_index_at_589_nm": 2.39, "refractive_index_at_589_nm_by_polarisation": {"along a": 2.45, "along b": 2.29, "along c": 2.43}, "birefringence_at_long_wavelengths": 0.123, "birefringence_at_589_nm": 0.164, "abbe_number": 15, "onset_of_direct_absorption_at_1_per_μm_eV": 3.12, "onset_above_band_gap_eV": 0.18, "onset_of_direct_absorption_at_10_per_μm_eV": 3.84, "direct_absorption_at_589_nm_per_μm": 0, "efficiency_of_an_ideal_solar_cell_0.5_μm_thick_by_direct_absorption_percent": 3.1}, "ground_state": {"method": "r²SCAN+rVV10", "program": "dft", "energy_above_hull_meV_per_atom": 39, "magnetic_order": "none"}, "notes_on_the_results": {"notes": ["Every transition is moved up by 0.49 eV, which makes the least direct gap 3.07 eV, as in HSE06. The band gap in HSE06 is 2.94 eV, and without phonons nothing is absorbed between the two.", "The transition across r²SCAN+rVV10's least direct gap, at the zone-boundary point k = (0, 1, 0), is allowed: its Kane energy 2|p|²/m is 1.02 eV, as a mean over polarisations (3.1 along a, 0.00 along b and 0.00 along c).", "Some polarisation reaches 1 per μm at 3.08 eV, and at 3.67 eV all of them do, a spread of 0.59 eV. By axis, it is first reached at 3.08 eV along a, 3.67 eV along b and 3.61 eV along c.", "Up to 10 eV, the mean ε₂, smoothed by 0.1 eV, has peaks of 1.4 at 3.9 eV, 7.9 at 5.1 eV and 8.5 at 7.6 eV.", "Sunlight (AM1.5G) offers 2.2 mA/cm² above the band gap of 2.94 eV, of which a film 500 nm thick on a mirror, with no reflection at its front, absorbs 1.3 by direct transitions. With only the radiative loss of a perfect absorber with that gap, a film's efficiency would be 3.1%.", "Spin–orbit coupling, which is left out, narrows the band gap by 0.08 eV, and may move the onsets by as much."]}, "run_times": {"this_property": ["HSE06 single point with band energies (12 atoms, 48 k-points, bands at 1 k-point): 19 s on 16 vCPUs (AMD EPYC).", "r²SCAN+rVV10 single point with independent-particle optics (12 atoms, 81 k-points, 149 bands, k·p interpolation between the k-points): 2.4 min on 4 vCPUs (Intel Xeon).", "r²SCAN+rVV10 single point with independent-particle optics (12 atoms, 81 k-points, 1 k-point for the optics, 35 empty bands): 42 s on 4 vCPUs (Intel Xeon).", "Together these used 17 vCPU-minutes."]}}